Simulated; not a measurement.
{"material": "amorphous As₄₂Ge₁₃Te₂₅Se₂₀", "nominal_atomic_percent": {"As": 42.0, "Ge": 13.0, "Se": 20.0, "Te": 25.0}, "how_its_cells_were_made": "A learned potential (a NEP) cooled 6 melts of about 100 atoms (starting temperature 1200 K) at 0.7 K/ps, under 0.3 GPa, and another, PET-MAD, annealed them. VASP, in r²SCAN+rVV10 without spin, then relaxed each glass's atoms and volume at 0 K. The melts were cooled under a load, which was chosen to bring six trial glasses near their measured densities. So fast a quench leaves more disorder than a real glass has, and the composition may really crystallise or unmix.", "cell": "Number 5 of 6. One cell's values scatter about the glass's.", "atoms_in_the_cell": {"As": 42, "Ge": 13, "Se": 20, "Te": 25}, "structure": {"method": "A learned potential's quench, last relaxed in r²SCAN+rVV10 by our DFT code.", "cubic_cell_side_angstrom": 14.364, "positions_angstrom": {"As": [[2.49, 12.03, 7.48], [5.92, 3.23, 10.09], [12.76, 11.55, 2.94], [6.06, 5.56, 10.9], [5.66, 9.68, 11.14], [13.59, 3.16, 7.49], [4.81, 11.26, 4.06], [0.75, 10.57, 0.39], [7.83, 10.28, 10.1], [12.86, 4.9, 0.64], [6.97, 0.57, 2.56], [10.54, 14.11, 5.1], [4.59, 14.19, 2.32], [5.11, 12.07, 10.76], [1.15, 3.71, 6.05], [11.1, 9.49, 0.58], [6.2, 6.58, 8.63], [7.01, 0.01, 5.4], [4.82, 8.72, 9.02], [11.99, 11.01, 5.19], [3.49, 10.3, 2.11], [1.67, 6.28, 8.91], [13.81, 9.37, 2.25], [9.98, 4.91, 11.89], [3.57, 2.04, 1.67], [10.04, 3.06, 9.07], [3.67, 5.65, 11.53], [0.59, 12.26, 3.89], [10.02, 8.7, 12.8], [9.48, 0.81, 8.16], [0.27, 3.88, 3.74], [4.97, 13.46, 14.35], [12.35, 2.89, 3.94], [8.9, 1.55, 5.89], [4.08, 9.59, 5.73], [7.97, 12.65, 2.51], [1.2, 9.85, 4.0], [6.9, 3.8, 6.12], [5.97, 10.1, 7.29], [9.06, 10.88, 12.19], [12.83, 0.56, 4.56], [4.13, 4.15, 13.46]], "Ge": [[12.27, 0.7, 12.36], [6.46, 4.75, 2.35], [5.84, 14.22, 7.55], [4.82, 12.06, 8.27], [10.34, 8.8, 8.19], [4.11, 7.9, 2.56], [11.04, 11.52, 10.86], [8.88, 5.49, 14.03], [1.67, 6.37, 0.16], [3.92, 3.27, 8.65], [10.9, 8.91, 4.47], [13.33, 11.69, 13.5], [11.77, 3.73, 13.1]], "Se": [[1.73, 4.09, 13.82], [14.17, 13.89, 13.07], [7.46, 3.7, 0.42], [1.96, 6.75, 2.52], [1.76, 3.32, 9.44], [5.3, 7.8, 4.64], [4.18, 1.54, 6.99], [9.01, 2.82, 11.21], [7.45, 0.16, 9.3], [11.12, 11.91, 0.0], [8.7, 8.07, 9.78], [5.43, 6.52, 1.11], [10.81, 11.13, 8.48], [13.15, 2.7, 11.43], [13.08, 10.48, 11.45], [9.18, 8.49, 6.12], [10.98, 13.91, 10.72], [13.77, 6.85, 13.93], [11.74, 3.77, 6.05], [11.01, 1.69, 14.13]], "Te": [[10.69, 6.14, 1.49], [12.05, 6.84, 7.97], [14.15, 9.9, 6.21], [8.58, 4.94, 7.84], [4.51, 5.3, 7.0], [4.69, 3.32, 3.64], [7.72, 7.83, 13.65], [2.22, 8.92, 9.17], [0.89, 6.32, 6.38], [3.42, 13.21, 5.23], [8.1, 5.29, 4.31], [5.42, 10.89, 0.41], [8.04, 11.99, 5.26], [2.56, 12.16, 11.33], [12.58, 7.04, 4.03], [13.68, 6.67, 10.16], [7.5, 14.27, 14.34], [13.67, 0.58, 7.04], [2.11, 13.96, 9.31], [9.25, 9.42, 2.46], [10.15, 14.16, 2.56], [3.26, 7.83, 13.06], [4.64, 1.99, 12.03], [1.56, 12.79, 1.51], [1.21, 1.57, 2.83]]}}, "density": {"method": "The volume that VASP's r²SCAN+rVV10 gave after the learned potential's quench.", "known_error": "It was about 4% under the measured density in 32 chalcogenide glasses and films.", "g_per_cm3": 4.96}, "thermal_conductivity": {"method": "Calculated by the harmonic theory of Allen and Feldman, in r²SCAN+rVV10 without spin, by our plane-wave PAW DFT code. That relaxed the cell's atoms again at its volume, to 0.003 eV/Å, and found its force constants by perturbation theory, at 300 eV and Γ. They were interpolated to 4×4×4 wavevectors, with the long-ranged forces of the Born charges. A mode's diffusivity sums its couplings to the others by the heat flux, and we gave that sum's delta function a Gaussian's standard deviation of 0.38 meV, which is four spacings of the lower half of the modes. The modes have Bose–Einstein statistics, and the structure is frozen at every temperature. Anharmonicity, the long free paths of sound waves, any electrons' heat and a film's interfaces are left out.", "known_error": "It usually reads low, and it failed its check on changes. For about 35 chalcogenide glasses and films at room temperature, it gave a median of about 0.75 of the measured value, and 0.6 to 1.15 for eight in ten. Most bulk selenides read about 0.7, as did Ge₂Sb₂Te₅, the best-measured film, while one laboratory's films and two Te-rich glasses mostly read high. It followed the changes among bulk Ge–Ga–Se glasses, but among like tellurides it did worse than assuming none. Other temperatures are unchecked, and many such glasses soften or crystallise below 600 K.", "at_300_k_w_per_m_k": 0.147, "along_x_y_and_z_at_300_k_w_per_m_k": [0.15, 0.15, 0.14], "by_temperature_w_per_m_k": {"100 K": 0.134, "150 K": 0.141, "200 K": 0.144, "250 K": 0.146, "300 K": 0.147, "400 K": 0.148, "500 K": 0.148, "600 K": 0.148}}, "dielectric_response": {"method": "Perturbation theory in r²SCAN+rVV10 by our DFT code, on one shifted k-point, with the ions' part from the harmonic modes at Γ. One soft mode can dominate that part in a cell.", "known_error": "These weren't checked against measurements, and defect levels in a quenched cell's gap can inflate them. In 99 chalcogenide cells the electronic constant was a median 6% above that of a method in VASP, and the static one 9%. In this cell, the program warned that the k-points may be too few for this response.", "electronic_dielectric_constant": 12.5, "static_dielectric_constant": 18.5, "mean_born_charges_e": {"As": 0.54, "Ge": 2.25, "Se": -1.71, "Te": -0.71}}, "run_times": ["r²SCAN+rVV10 relaxation, perturbation theory with a field and Allen–Feldman sums in our DFT code (100 atoms): 1,020 s on 16 vCPUs (AMD EPYC)."]}